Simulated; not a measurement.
{"formula": "CaZn2In2", "space_group": "I4/mmm", "property": "plasma frequency and Fermi velocity", "method": {"name": "r²SCAN", "program": "The DFT code and BoltzTraP2 26.3.1", "known_error": "In our tests on 28 metals, its plasma frequencies missed the measured ones by 13% in the median and were mostly too high, most of all in the magnets Fe and FeSn, at 1.7 and 2.6 times the measured."}, "notes": ["BoltzTraP2 interpolated the bands from 444 irreducible k-points. The sums over the Fermi surface are at 300 K, without spin–orbit coupling. The plasma frequency is Drude's, unscreened. All electrons are taken to have one mean free path λ, which isn't calculated. Correlations that make electrons heavier are left out."], "structure": {"cell": {"a": 4.361, "c": 11.723}, "sites": [["Ca", "2a", 0, 0, 0], ["Zn", "4e", 0, 0, 0.3979], ["In", "4d", 0, 0.5, 0.25]], "relaxed_in": "r²SCAN", "starting_structure": "a calculated one from the Open Quantum Materials Database"}, "values": {"plasma_frequency_eV": 6.31, "rms_fermi_velocity_1e5_m_per_s": 9.83, "resistivity_times_mean_free_path_1e-16_ohm_m2": 12.4, "lowest_plasma_frequency_eV": 5.86, "highest_plasma_frequency_eV": 6.52, "resistivity_times_mean_free_path_along_best_axis_1e-16_ohm_m2": 12.0, "resistivity_times_mean_free_path_along_worst_axis_1e-16_ohm_m2": 13.4}, "ground_state": {"method": "r²SCAN", "program": "dft", "energy_above_hull_meV_per_atom": 43, "magnetic_order": "none"}, "notes_on_the_results": {"notes": ["The plasma frequency is 6.52 eV in the ab plane and 5.86 along c, with a root mean square of 6.31. On their own k-mesh, these sums have 0.35 states per eV and atom at the Fermi level.", "The resistivity times λ is 12.0 × 10⁻¹⁶ Ω m² in the ab plane and 13.4 along c, with a harmonic mean of 12.4."]}, "run_times": {"this_property": ["r²SCAN single point with band energies, 4 runs (5 atoms, 400 k-points): from 11 s (bands at 87 k-points) to 39 s (bands at 320 k-points) on 4 vCPUs (Intel Xeon), summing to 87 s.", "r²SCAN single point with band energies (5 atoms, 400 k-points, bands at 444 k-points): 5 s on 16 vCPUs (Intel Xeon).", "BoltzTraP2, band interpolation and Boltzmann transport, 3 runs (5 atoms, 3 bands): from 9 s (444 irreducible k-points) to 10 s (180 irreducible k-points) on 4 vCPUs (AMD EPYC), summing to 29 s.", "Together these used 9.1 vCPU-minutes."]}}